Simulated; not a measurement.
{"formula": "K2Sn(NH2)6", "space_group": "R-3", "property": "point defect", "of": {"defect": "H vacancy", "site": ["H", "18f", 0.0421, 0.7636, 0.2957]}, "method": {"name": "HSE06 supercell at one k-point, with the atoms held where r²SCAN left them after a search in PBEsol, and corrected for its size", "program": "VASP 6.6.1, with our DFT code for the band gap and the permittivities, and pydefect 0.10.1 for the correction"}, "notes": ["VASP then ran HSE06 on three of the defect's structures and on the perfect cell, with the atoms held. Those are the states that were stable in r²SCAN or might become so, and the hybrid hasn't tested any other charge. The valence-band top is the perfect cell's highest level, moved by r²SCAN's step from its k-point to the true top, and the gap of 3.8 eV is HSE06's by our DFT code. These values leave out spin–orbit coupling, which hardly changes the ground state's gap.", "The remaining notes are on the crystal's structure and ground state.", "The gap in r²SCAN is typically 20 to 30% too narrow, by our tests."], "caution": "Some of these results are doubtful; see the notes after them.", "structure": {"cell": {"a": 6.317, "c": 20.026}, "sites": [["K", "6c", 0, 0, 0.178], ["Sn", "3a", 0, 0, 0], ["N", "18f", 0.003, 0.2795, 0.0657], ["H", "18f", 0.0421, 0.7636, 0.2957], ["H", "18f", 0.0692, 0.5534, 0.2584]], "relaxed_in": "r²SCAN", "starting_structure": "a calculated one from the Materials Project"}, "values": {"host_band_gap_eV": 3.84, "stable_charges": [1, 0, -1], "transition_levels": [{"charges": "+1/0", "above_valence_band_eV": 2.15, "below_conduction_band_eV": 1.69}, {"charges": "0/-1", "above_valence_band_eV": 2.79, "below_conduction_band_eV": 1.05}]}, "ground_state": {"method": "r²SCAN", "program": "our DFT code", "energy_above_hull_meV_per_atom": 0, "magnetic_order": "none"}, "notes_on_the_results": {"notes": ["Charges from +1 to −1 were calculated, in a supercell of 84 atoms whose images lie 9.9 Å apart. There, at one mean-value k-point, away from Γ, VASP relaxed seven defect structures with PBEsol, and then, with r²SCAN, the best at each charge that the defect held. A relaxation stops, often at its first step in the second functional, once it is predicted to gain under 4 meV more in the first or 8 meV in the second, and that gain is counted. One that runs out of steps may have up to 50 meV left. The size correction (after Kumagai and Oba) uses a static permittivity of 4.7 to 5.3 by axis. Of two sites it is on the one that is lowest at a charge of −1, by 0.04 eV in PBEsol. Its other charges were started only there, and on another site its levels may differ.", "As the Fermi level rises through the gap, the defect's charge goes from +1 to 0, then −1. (+1/0) lies 2.15 eV above the valence-band top and 1.69 eV below the conduction-band bottom. (0/−1) lies 2.79 eV above the valence-band top and 1.05 eV below the conduction-band bottom.", "Counting from the valence-band top, the study from r²SCAN's energies, in the same gap, has (+1/0) at 1.83 eV; (0/−1) at 2.72 eV.", "At a charge of −1, its nearest N (at first 1.02 Å away) moves about 0.1 Å inwards. At a charge of 0, with one unpaired electron and 88% of the atoms' spin on one N, its nearest N (at first 1.02 Å away) moves about 0.05 Å outwards. At a charge of +1, one H atom nearby moves 2.0 Å, into the empty site (so that the vacancy is then on that atom's site), and then has 1 N at 1.02 Å, and two N have formed a bond of 1.48 Å.", "At a charge of +1, HSE06 leaves a force of 0.7 eV/Å, net of any in the perfect cell, on an atom, so that state might gain up to some tenths of an eV by relaxing.", "At a charge of +1 the vacancy has moved from the site that is named to a neighbouring one, which may be of another kind. Only the nearest neighbours are listed, so longer bonds may be left out.", "HSE06 often makes so wide a gap too narrow, by a few tenths of an eV or, in the widest, by over 2 eV, so levels may lie further from one edge or both than is given, and one just inside the true gap may be missed."], "on_the_method": {"known_error": "This sort of defect wasn't checked systematically, but donors' levels deeper than 0.1 eV were 0.3 eV from measured ones on average, and anion vacancies' 0.5 eV."}}, "run_times": {"this_property": ["Our DFT code, r²SCAN single point (21 atoms, 50 k-points): 6 s on 4 vCPUs (AMD EPYC).", "Our DFT code, HSE06 single point (21 atoms, 50 k-points): 31 s on 16 vCPUs (AMD EPYC).", "Our DFT code, r²SCAN single point with band energies (21 atoms, 98 k-points, bands at 4 k-points): 9 s on 4 vCPUs (AMD EPYC).", "Our DFT code, r²SCAN DFPT Γ-point phonons, permittivity and Born charges with their ground state (21 atoms, 81 k-points, further k-points of its own for the field's response): 32 s on 16 vCPUs (AMD EPYC).", "pydefect, finite-size charge corrections, 10 runs: 2 to 3 s each on 4 vCPUs (AMD EPYC), summing to 28 s.", "Its runs, timed or not, include those on the perfect crystal, and the semilocal search for the defect's structures."]}}